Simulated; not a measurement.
{"formula": "FeNiPd14", "space_group": "Amm2", "property": "orbital make-up of the electronic states", "method": {"name": "r²SCAN, with Löwdin's projections of the states", "program": "our DFT code", "known_error": "In our tests on 61 crystals, our DFT code and VASP agreed within 0.05 eV on a centre and 1 point on a share nine times in ten, but another choice of orbitals often changes a share by 10 to 60% of itself, and typically moves a centre by 0.1 eV, or by 0.3 for an early metal's d and 0.7 for a metal's p."}, "notes": ["Our DFT code projects the states on free atoms' orbitals, made orthogonal by Löwdin's method, and our own script averages over energy, so counts and shares are approximate.", "A shell's centre is the mean energy of the middle 80% of its filled states, over all its element's atoms, and its marks are the means around their 10% and 90% points. Its count includes its share of the bonds, so a formally empty shell has one too.", "Energies are from the Fermi level, and states are counted down to −12 eV. A shell may have gaps between its marks, so its centre is a mean and needn't be a level. Weight in a distant band can pull a mark far out, and the centre too.", "Densities of states are of both spins, and are converged to about 5%, except beside narrow peaks and in dips. Those at the Fermi level are averaged over about 0.1 eV, so beside a steep edge they take in its tail.", "The rest of the states lies in shells that aren't named, such as most elements' outer s, or in no orbital, as between the atoms. Most metals' empty p shells aren't projected on, so their neighbours' counts and shares take in part of that weight.", "The remaining notes are on the crystal's structure and ground state.", "r²SCAN puts the magnetic metals Cr, Fe and Co too low in energy beside many of their compounds, so one that has been made can seem unstable, most of all where that element is among its competing phases.", "r²SCAN can give a metal moments that are too large, or that the real one lacks, and can choose the wrong order."], "structure": {"cell": {"a": 8.954, "b": 5.516, "c": 9.485}, "sites": [["Fe", "2a", 0, 0, 0], ["Ni", "2a", 0, 0, 0.4889], ["Pd", "2b", 0.5, 0, 0.3392], ["Pd", "2b", 0.5, 0, 0.8385], ["Pd", "4c", 0.2474, 0, 0.168], ["Pd", "4c", 0.2485, 0, 0.668], ["Pd", "4d", 0, 0.2492, 0.7412], ["Pd", "4e", 0.5, 0.2498, 0.0874], ["Pd", "8f", 0.2363, 0.2496, 0.9215]], "relaxed_in": "r²SCAN", "starting_structure": "a calculated one from the Alexandria database"}, "values": {"filled_shells": {"Fe 3d": {"electrons_per_atom": 6.3, "centre_eV": -4.05, "lower_mark_eV": -5.4, "upper_mark_eV": -1.3}, "Ni 3d": {"electrons_per_atom": 8.6, "centre_eV": -2.31, "lower_mark_eV": -4.2, "upper_mark_eV": -0.7}, "Pd 4d": {"electrons_per_atom": 9.3, "centre_eV": -2.66, "lower_mark_eV": -4.8, "upper_mark_eV": -0.6}}, "states_at_the_fermi_level_per_eV_per_atom": 0.97, "mean_states_per_eV_per_atom_in_ranges_from_the_fermi_level": {"−1.5 to 0 eV": 1.64, "−0.3 to 0 eV": 1.3, "0 to 0.3 eV": 0.82, "0 to 1.5 eV": 0.58}, "shares_at_the_fermi_level_percent": {"Pd 4d": 84, "Ni 3d": 5, "Fe 3d": 2, "the rest": 8}, "states_at_the_fermi_level_per_eV_per_atom_of_its_element": {"Fe 3d": 0.38, "Ni 3d": 0.82, "Pd 4d": 0.93}}, "ground_state": {"method": "r²SCAN", "program": "our DFT code", "energy_above_hull_meV_per_atom": 34, "magnetic_order": "ferromagnetic"}, "notes_on_the_results": {"notes": ["Within 1.5 eV of the Fermi level the density of states, per eV and atom and averaged over about 0.1 eV, is highest (1.86) at −1.05 eV. Within 1.5 eV of the Fermi level it is lowest (0.28) at the upper end of that range."]}, "run_times": {"this_property": ["Our DFT code, r²SCAN single point with density of states (16 atoms, 256 k-points, 1,568-point k-mesh for the density of states, spin-polarised): 4.0 min on 16 vCPUs (AMD EPYC)."]}}